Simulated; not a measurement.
{"formula": "Ge5Te6", "space_group": "R-3m", "property": "plasma frequency and Fermi velocity", "method": {"name": "r²SCAN+rVV10", "program": "The DFT code and BoltzTraP2 26.3.1", "known_error": "In our tests on 28 metals, its plasma frequencies missed the measured ones by 13% in the median and were mostly too high, most of all in the magnets Fe and FeSn, at 1.7 and 2.6 times the measured."}, "notes": ["BoltzTraP2 interpolated the bands from 4296 irreducible k-points. The sums over the Fermi surface are at 300 K, without spin–orbit coupling. The plasma frequency is Drude's, unscreened. All electrons are taken to have one mean free path λ, which isn't calculated. Correlations that make electrons heavier are left out."], "structure": {"cell": {"a": 4.071, "c": 62.093}, "sites": [["Ge", "3a", 0, 0, 0], ["Ge", "6c", 0, 0, 0.2754], ["Ge", "6c", 0, 0, 0.451], ["Te", "6c", 0, 0, 0.0833], ["Te", "6c", 0, 0, 0.1918], ["Te", "6c", 0, 0, 0.3609]], "relaxed_in": "r²SCAN+rVV10", "starting_structure": "a calculated one, made by putting other elements into a structure from the Materials Project or the Crystallography Open Database and relaxing it with the learned potential PET-OMat"}, "values": {"plasma_frequency_eV": 3.29, "rms_fermi_velocity_1e5_m_per_s": 4.57, "resistivity_times_mean_free_path_1e-16_ohm_m2": 22.9, "lowest_plasma_frequency_eV": 2.64, "highest_plasma_frequency_eV": 3.57, "resistivity_times_mean_free_path_along_best_axis_1e-16_ohm_m2": 19.7, "resistivity_times_mean_free_path_along_worst_axis_1e-16_ohm_m2": 33.9}, "ground_state": {"method": "r²SCAN+rVV10", "program": "dft", "energy_above_hull_meV_per_atom": 24, "magnetic_order": "none"}, "notes_on_the_results": {"notes": ["The plasma frequency is 3.57 eV in the ab plane and 2.64 along c, with a root mean square of 3.29.", "The resistivity times λ is 19.7 × 10⁻¹⁶ Ω m² in the ab plane and 33.9 along c, with a harmonic mean of 22.9."]}, "run_times": {"this_property": ["r²SCAN+rVV10 single point with band energies, 13 runs (11 atoms, 196 k-points): from 9 s (bands at 33 k-points) to 61 s (bands at 1,432 k-points) on 16 vCPUs (AMD EPYC), summing to 6.8 min.", "BoltzTraP2, band interpolation and Boltzmann transport, 5 runs (11 atoms, 5 bands): from 3 s (33 irreducible k-points) to 13 s (1,500 irreducible k-points) on 4 vCPUs (Intel Xeon), summing to 28 s.", "BoltzTraP2, band interpolation and Boltzmann transport (11 atoms, 5 bands, 4,296 irreducible k-points): 1.9 min on 32 vCPUs (AMD EPYC).", "Together these used 2.8 vCPU-hours."]}}